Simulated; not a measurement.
{"formula": "TiAgZn", "space_group": "P4/nmm", "property": "magnetic moments under pressure", "method": {"name": "r²SCAN, from cells of slightly less and more volume with the shape and atoms relaxed, at 0 K", "program": "dft", "known_error": "In our tests of r²SCAN on three strongly magnetic metals, the net moment's fall with pressure was within 12% of the measured one in two of them, but three times too small in YFe₂, and in 29 crystals whose d ln m/d ln V was 1 or more, another meta-GGA found no magnetic order in half, and typically differed by a factor of two in the rest."}, "caution": "The crystal's structure or ground state is in some doubt; see the notes after the results.", "structure": {"origin_choice": 2, "cell": {"a": 2.816, "c": 12.212}, "sites": [["Ti", "2c", 0.25, 0.25, 0.0885], ["Ag", "2c", 0.25, 0.25, 0.4115], ["Zn", "2c", 0.25, 0.25, 0.7464]], "relaxed_in": "r²SCAN", "starting_structure": "a calculated one from the Alexandria database"}, "values": {"log_moment_slope_with_log_volume": 2.15, "hydrostatic_bulk_modulus_GPa": 108}, "ground_state": {"method": "r²SCAN", "program": "dft", "energy_above_hull_meV_per_atom": 68, "magnetic_order": "antiferromagnetic"}, "notes_on_the_results": {"notes": ["With 2% less and more volume (steps of 0.02 in ln V), and the shape and atoms relaxed, in the same magnetic order, the pressure changes by +2.28 and −2.06 GPa, which is a bulk modulus of 108 GPa. Each 1% of volume changes a by 0.31% and c by 0.38%.", "The integral of the spin density's size, which is 0.26 μB per atom, changes by −4.30% when squeezed and by +4.31% when stretched, so d ln m/d ln V is 2.15.", "The remaining notes are on the crystal's structure and ground state.", "Only some starts reach its moments, and DFT often gives such a metal moments that the real one lacks, so this one's may not be real."]}, "run_times": {"this_property": ["r²SCAN relaxation in a fixed cell, 7 runs (6 atoms, 900 k-points, spin-polarised): from 13 s (1 step) to 47 s (3 steps) on 16 vCPUs, summing to 3.4 min."]}}